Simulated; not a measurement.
{"formula": "Nb2Cr3B4", "space_group": "P2_1/c", "property": "relaxed structure and formation energy", "method": {"name": "r²SCAN", "program": "dft", "known_error": "On alloys and other crystals with few anions or none in our tests, it missed measured formation enthalpies by 0.05 eV per atom and volumes by 1.5% on average. Its competing phases and elements may have used any of our builds. Put on one zero, their energies agreed within 0.13 meV per atom in nine of ten, but about one magnetic run in fifty ended in another state."}, "notes": ["A learned potential took the relaxation's first steps, and DFT finished it. No distortion of lower symmetry was looked for, except any that an order of spins or orbitals brings, so the crystal may be unstable against one.", "The hull is built from a list of measured and predicted phases of these elements, in the same method. Most of those were relaxed by a learned potential and then loosely by DFT, which in a few left the potential's cell as it was.", "In our tests the cohesive energies of 22 transition metals missed by 0.4 eV per atom on average, and a compound carries its elements' errors in proportion.", "The states at the Fermi level are averaged over about 0.1 eV.", "A label such as Cr1 counts that element's sites, in the structure's order.", "The formation energy is relative to bcc Nb, antiferromagnetic bcc Cr and α-rhombohedral B.", "Our list of phases has no other structure of this formula, so none was compared.", "r²SCAN puts the magnetic metals Cr, Fe and Co too low in energy beside many of their compounds, so one that has been made can seem unstable, most of all where that element is among its competing phases. In our tests, the formation energies of CoSb, Co₂P, Zr₂Co, HfCo₂, FeGe, FeSi and Cr₃Si lay about 0.1 to 0.2 eV per atom above measured ones, but those of Pt's alloys with Cr or Fe (CrPt₃, FePt, FePt₃ and Fe₃Pt) lay about as far below."], "values": {"formation_energy_eV_per_atom": -0.579, "energy_above_hull_meV_per_atom": 0, "cohesive_energy_eV_per_atom": 5.92, "band_gap_eV": 0.0, "states_at_fermi_level_per_eV_per_atom": 0.49, "unenhanced_sommerfeld_coefficient_mJ_per_K2_per_mol_of_atoms": 1.15, "density_g_per_cm3": 7.14, "volume_Å3_per_atom": 9.94, "magnetic_order": "none", "dimensions_of_bonding": 3, "is_polar": false, "nearest_neighbours_Å": {"B–B": 1.86, "Cr–B": 2.15, "Nb–B": 2.36}, "neighbours": {"Nb": "7 B at 2.36 to 2.67 Å, 8 Cr at 2.68 to 3.09 Å and 3 Nb (1 at 2.92 and 2 at 2.96 Å)", "Cr1": "6 B (2 at 2.26, 2 at 2.33 and 2 at 2.35 Å), 4 Cr (2 at 2.49 and 2 at 2.52 Å) and 4 Nb (2 at 2.68 and 2 at 2.72 Å) [CrB₆ octahedron, angles 85 to 95°]", "Cr2": "6 B at 2.15 to 2.20 Å, 4 Cr (1 at 2.49, 1 at 2.52 and 2 at 2.93 Å) and 6 Nb at 2.80 to 3.09 Å", "B1": "1 B at 1.86 Å, 5 Cr at 2.15 to 2.33 Å and 3 Nb (1 at 2.36, 1 at 2.37 and 1 at 2.40 Å)", "B2": "1 B at 1.87 Å, 4 Cr (1 at 2.18, 2 at 2.19 and 1 at 2.35 Å) and 4 Nb (2 at 2.36, 1 at 2.39 and 1 at 2.67 Å)"}, "lowest_mixture_of_other_formulas": [{"formula": "CrB", "space_group": "I4_1/amd", "share_of_atoms": 0.444, "formation_energy_eV_per_atom": -0.424, "structure_is_from": "the Materials Project"}, {"formula": "NbB", "space_group": "Cmcm", "share_of_atoms": 0.444, "formation_energy_eV_per_atom": -0.851, "structure_is_from": "the Materials Project"}, {"formula": "Cr", "share_of_atoms": 0.111}], "energy_above_that_mixture_meV_per_atom": -12}, "structure": {"cell": {"a": 5.775, "b": 5.789, "c": 5.633, "beta": 108.1}, "sites": [["Nb", "4e", 0.3051, 0.1716, 0.4237], ["Cr", "2a", 0, 0, 0], ["Cr", "4e", 0.2475, 0.6802, 0.2509], ["B", "4e", 0.0002, 0.6137, 0.884], ["B", "4e", 0.4264, 0.5358, 0.6217]], "relaxed_in": "r²SCAN", "before_relaxation": {"source": "a guess, made by putting other elements into another crystal's structure, and relaxing or resizing it with learned potentials", "space_group": "P2_1/c", "cell": {"a": 5.805, "b": 5.811, "c": 5.655, "beta": 107.92}, "sites": [["Nb", "4e", 0.3062, 0.1714, 0.4253], ["Cr", "2a", 0, 0, 0], ["Cr", "4e", 0.2458, 0.6787, 0.2518], ["B", "4e", 0.0016, 0.6127, 0.8847], ["B", "4e", 0.4256, 0.5363, 0.6199]]}}, "notes_on_the_results": {"notes": ["The relaxed crystal is itself among the listed phases, one built by analogy with a form of Ta₂Cr₃B₄.", "No lower state came from starting with parallel or opposed spins. The first, coarse run had moments, which died in the relaxation."]}, "run_times": {"relaxation_and_ground_state": ["The learned potential PET-OMat, first guess at the structure, which DFT may not use (18 atoms): 8 s on 4 vCPUs (AMD EPYC).", "r²SCAN single point, 3 runs (18 atoms): from 22 s (180 k-points, light settings) to 30 s (48 k-points, spin-polarised) on 4 vCPUs (AMD EPYC), summing to 75 s.", "r²SCAN single point, 17 runs: from 10 s (18 atoms, 180 k-points, spin-polarised, light settings) to 33 s (36 atoms, 90 k-points, spin-polarised, light settings) on 16 vCPUs (AMD EPYC), summing to 5.8 min.", "r²SCAN relaxation, 6 runs (18 atoms, spin-polarised): from 38 s (240 k-points, 6 steps) to 71 s (180 k-points, 9 steps) on 16 vCPUs (AMD EPYC), summing to 5.5 min.", "r²SCAN single point, 2 runs (18 atoms, spin-polarised, light settings): 47 s (150 k-points) and 51 s (180 k-points) on 16 vCPUs (AMD EPYC).", "r²SCAN single point with band energies (18 atoms, 240 k-points, bands at 344 k-points): 21 s on 16 vCPUs (AMD EPYC).", "Together these used 3.7 vCPU-hours."]}}